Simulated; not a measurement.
{"film": "amorphous In–Ga–Zn oxide (In:Ga:Zn = 3:2:1)", "defect": "one or two trapped holes", "series": "Trapped holes in amorphous In–Ga–Zn oxide (In:Ga:Zn = 3:2:1), from site to site", "method": "Plane-wave PAW DFT in our DFT code, at the one k-point (¼, ¼, ¼) and at the film's own fixed lattice. r²SCAN found the structures, with the middle of a smooth cutoff at 330 eV in the searches and then at 540 eV. HSE06, DD-PBE0 and HISS are single points at those structures, at 510 eV. DD-PBE0 has 1/ε∞ = 0.267 of exact exchange, by the film's calculated ε∞, and HISS is a double range-separated hybrid. An even number of electrons was relaxed without spin, and then tested for a lower magnetic state in r²SCAN, but not in the hybrids. \"HSE06, relaxed\" is no single point, but has each structure converged again in HSE06. At each charge DFT relaxed starting structures about the site. Where a first round of those gave a form of the wanted sort, with an even number of electrons, a learned potential proposed more. The lowest form of that sort was taken, which needn't be the lowest in the cell. Where hops were searched, it then settled, step by step, into any lower minimum that it reaches with its charge kept, either over less than 0.2 eV or, if that minimum is no hop away, by a way no higher than its lowest hop. The film wasn't annealed about it. No atom comes or goes, and charge 0 is the perfect film. At +2 two O are bonded, as a peroxide. The first starts lay within about 3.5 Å of the chosen O, and were followed wherever they relaxed to. At +1 one hole is trapped, within 4.2 Å of the chosen O, and may lie on other atoms. A single hole counts as trapped if two atoms have at least 0.45 of its spin in r²SCAN, by Hirshfeld's moments. r²SCAN tends to spread a hole, and to distort the film too little about it. It may find none where a hybrid would, and the hybrids' single points may bind one too weakly. That, or a missed form, would make the correlation energy U too low. So a hole was also relaxed in HSE06 directly, with the metals pushed back from one O near the defect, and the spin set there. It began from r²SCAN's lowest minimum, or from the form with no hole, and r²SCAN's starts may include its result. In \"HSE06, relaxed\", levels and comparisons between sites take the lower of the two forms, unless that hole went over 4.2 Å away. Where it's over 0.1 eV the lower, those comparisons leave out the other methods' values that involve this charge, as a film's means always do. They leave out those values in every method where HSE06's hole didn't stay at the defect, and r²SCAN's lies over 0.2 eV above one that spread or went elsewhere. A formation energy has the Fermi level at the same method's conduction edge and has Kumagai and Oba's correction for a charge's images. A level (q/q′) is the Fermi level at which those charges' lowest forms tie. Unless they say otherwise, levels are counted from the same method's conduction edge in the perfect cell, with its atoms at rest, so a positive one is in the band. The valence edge is that cell's highest filled level, and a level under it means that the holes would rather be in the band. Two charges' forms may lie at different places, and what is calculated from both then includes the energy of that move. The edges are from a 2×2×2 mesh through Γ. Electrons that spread over more than a quarter of the atoms are the band's, and give no value. Atoms' charges and spins, lengths and harmonic wavenumbers are r²SCAN's, the last with all but the defect's own atoms held. A free energy adds the ideal gases, those atoms' modes and an O₂'s spin states, less the chosen O's three modes for each O of the film that those atoms include or replace, and no other change in the film's vibrations or edges. To see whether the glass itself had relaxed, each of r²SCAN's forms was undone and relaxed, which can miss a gain. A form one hop away wasn't, and may include one. It's the end of a hop that was recorded, and others may end lower. In, Ga and Zn count as bonded to O, F or N within 2.65, 2.35 and 2.5 Å, and to Cl within 0.35 more. Two anions are bonded within 2.1 Å, or 2.3 with Cl. A metal's count of O leaves out an added O₂. Its bond to O is broken or made if it passes that length by 0.15 Å on both sides. Coordinates are in Å from the middle of the defect's anions, or from the O that has most of a lone hole, as are a form's distances to the chosen site and to other forms. The film's change leaves out any atom that is added or taken out, with its bonds.", "film's_making": "The film is modelled by 8 cubic, periodic and stoichiometric cells of 174 atoms, with no surface and no hydrogen of their own. A learned potential cooled each from a melt, at 10 K/ps from 1,900 to 700 K, at no pressure. r²SCAN relaxed the cells to zero pressure, though a cube keeps a shear stress of about 1 GPa, and aged them: it put a vacancy (neutral, and +2) or a proton at each O, or a hydride beside each metal atom, relaxed, undid that and relaxed again, and kept any form that was over 0.04 eV lower with no O–O or metal–metal bond. A wider search can still find lower ones. A sputtered or ALD film isn't made so, and its structure may differ.", "known_errors": "At 30 sites of ten such defects in three compositions, r²SCAN's search was repeated with up to twice the starts and other random shakes. Of their 55 forms, 51 kept their energy within 0.05 eV. The other four differed by 0.3 to 0.5 eV (20 to 35% of r²SCAN's mean gap), two each way, so a search can miss a lower form. In cells four times as large, relaxed again in r²SCAN at the lower cutoff and with no new search, 55 formation energies moved by 0.13 eV, and 39 levels by 0.12 (root mean squares; both about 9% of that gap). Those of charged added O, of two holes and of two trapped electrons moved by up to 0.5. One lone hole spread further there. At the same structures, 16 r²SCAN levels differed in VASP by 0.04 eV, and 47 formation energies by 0.08 (root mean squares; 3 and 6% of that gap). From each method's conduction edge, 27 two-electron levels of added O, and of N, F or Cl in an O's place, lay on average 0.60 eV higher in r²SCAN than in the RPA with G₀W₀'s edge, and 0.42 higher in HSE06 (20 and 14% of G₀W₀'s gap). DD-PBE0's and HISS's differed from the RPA's by 2 and 4% of it (root mean squares).", "lab_check": "No energy or level of this defect in an amorphous film was compared with a measurement, so those and their trends with composition are unchecked. We found no sound measured energy of a peroxide of In, Ga or Zn. In crystals, the enthalpies of making Li₂O₂, SrO₂ and BaO₂ from their metals' oxides and O₂ were compared with measured ones, at 298 K and with r²SCAN's harmonic modes. HSE06's were too high by 0.29 eV for each added O (a root mean square; 49% of their size), which misses our bar of 0.2 eV, DD-PBE0's by 49%, HISS's by 41% and r²SCAN's by 27%. HSE06's changes between metals were off by 17% of the measured changes, within our bar of 50%. In crystalline β-Ga₂O₃ a spin resonance is put down to a hole that traps itself on one O, though that is disputed. r²SCAN's search found none there, which is a miss. HSE06's direct relaxation was added after that, and so doesn't count, but traps one, with its level 0.14 eV (3% of the gap) over the valence edge. HSE06's gap of amorphous InGaZnO₄ is 21% under measured ones, and DD-PBE0's and HISS's are 8 to 9% over.", "cell": {"atoms": "In36 Ga24 Zn12 O102", "side_Å": 13.08, "film's_density_g/cm³": 6.15}, "site": "cell 2, site 103, an O that was chosen for having the largest share of its cell's highest filled level in r²SCAN", "that_O_in_the_perfect_film": {"its_metals_(and_how_many_O_each_has)": "Ga at 1.80 Å (5 O), Zn at 2.03 Å (5 O), In at 2.11 Å (6 O)", "Bader_charge_e": -1.29, "electron's_potential_energy_over_the_mean_at_O_eV": 0.88, "atoms_within_3.5_Å_of_it_xyz": "O 0.00 0.00 0.00; Ga 0.38 -1.68 -0.51; Zn 1.28 0.23 1.56; In 0.39 1.90 -0.84; O 1.42 -1.91 1.15; O 1.04 2.20 1.06; O -0.37 -1.62 -2.43; O 2.30 1.01 -1.72; O -0.71 1.61 -2.59; O -0.93 -3.11 -0.25; Ga -0.62 -0.03 -3.28"}, "cell's_gap_eV": {"r²SCAN": 1.1, "HSE06": 2.18, "DD-PBE0": 3.04, "HISS": 3.07, "HSE06, relaxed": 2.29}, "calculated_static_permittivity_in_the_correction": 14.0, "charges": [{"charge": "+2", "starting_structures": "42, of which 2 shared their charge with a band, or had no bond to hold it", "it_is": "a peroxide ion", "bonds": ["O–O at 1.504 Å"], "its_anions": [{"atom": "O", "its_metals_(and_how_many_O_each_has)": "Ga at 1.91 Å (4 O), In at 2.39 Å (5 O)", "Bader_charge_e": -0.71}, {"atom": "O", "its_metals_(and_how_many_O_each_has)": "In at 2.27 Å (6 O), In at 2.53 Å (5 O), In at 2.54 Å (6 O)", "Bader_charge_e": -0.71}], "from_the_chosen_site_Å": 3.72, "film's_change": {"furthest_move": "In by 0.88 Å", "move_over_0.5_Å": "2 In and 5 O", "bonds_broken": "6 In–O and 1 Zn–O", "bonds_made": "4 In–O and 1 Zn–O"}, "atoms_within_3.5_Å_xyz": "O 0.25 -0.70 0.14; O -0.25 0.70 -0.14; Ga 0.59 -1.37 -1.62; In 1.54 1.56 -1.22; O -2.61 -0.86 -0.37; In -2.22 -0.69 1.66; In 2.29 -1.13 1.31; O 1.14 0.03 -2.68; In -2.48 1.04 -1.27; O -0.72 -0.31 2.95; O 3.04 0.05 -0.38; In -0.53 2.83 1.22; O 1.56 2.74 0.54; O -0.88 -2.27 -2.20; O -1.99 2.86 -0.36", "its_own_atoms'_wavenumbers_cm⁻¹": [811, 504, 370, 303, 276, 198], "formation_energy_eV": {"r²SCAN": 2.99, "HSE06": 3.37, "DD-PBE0": 4.15, "HISS": 4.45}, "of_which_the_images'_correction_in_r²SCAN_eV": 0.39}, {"charge": "+1", "starting_structures": "12, of which 12 spread the hole over many atoms", "no_form_in_r²SCAN": "r²SCAN found none here.", "the_hole_as_it_relaxed_in_HSE06_directly,_with_that_method's_lengths_and_spins": {"atoms_with_at_least_0.1_of_the_hole's_spin": [{"atom": "O", "its_metals_(and_how_many_O_each_has)": "Ga at 1.85 Å (5 O), Zn at 2.09 Å (5 O), In at 2.26 Å (6 O)", "spin": 0.54}, {"atom": "O", "its_metals_(and_how_many_O_each_has)": "Ga at 1.98 Å (5 O), Zn at 2.07 Å (5 O), In at 2.31 Å (6 O), In at 2.32 Å (6 O)", "spin": 0.27, "from_the_first_Å": 2.45}], "from_the_chosen_site_Å": 0.08, "from_the_other_charges'_forms_Å": {"+2": 3.8}, "film's_change": {"furthest_move": "Zn by 0.21 Å"}, "formation_energy_eV": {"HSE06, relaxed": 1.91}}}], "levels_from_the_conduction_edge_eV": {"(+2/0)": {"r²SCAN": -1.49, "HSE06": -1.68, "DD-PBE0": -2.07, "HISS": -2.23}, "(+1/0)": {"HSE06, relaxed": -1.91}}, "those_levels_over_the_valence_edge_eV": {"(+2/0)": {"r²SCAN": -0.39, "HSE06": 0.5, "DD-PBE0": 0.97, "HISS": 0.84}, "(+1/0)": {"HSE06, relaxed": 0.38}}, "notes": ["At charge +2, relaxing in HSE06 led to another structure, with a move of 0.5 Å, so that has no value.", "In r²SCAN the level (+2/0) is under the valence edge, so that charge's holes would rather be in the band."], "note_on_the_runs": "A run of rough relaxations has up to four, with the time of all and the steps of the longest.", "run_times": ["rough r²SCAN relaxations of a search, in our DFT code, 30 runs (174 atoms): 195 to 2,413 s each on 4 vCPUs (AMD EPYC, Intel Xeon).", "relaxations with a learned potential, and not DFT (174 atoms): 7 s on one shared H100.", "r²SCAN relaxation and single point, in our DFT code, 2 runs (174 atoms): 163 to 222 s each on 8 vCPUs (AMD EPYC).", "single points in HSE06, DD-PBE0, HISS, with the search for lower states, in our DFT code (174 atoms): 60 s on one H100.", "HSE06 relaxation and single point, in our DFT code, 2 runs (174 atoms): 33 to 70 s each on one H100.", "r²SCAN force constants by finite differences, in our DFT code, 2 runs (174 atoms): 236 to 927 s each on 8 vCPUs (AMD EPYC, Intel Xeon).", "rough r²SCAN relaxations of a search, in our DFT code (174 atoms): 60 s on 8 vCPUs (AMD EPYC).", "single points in HSE06, DD-PBE0, HISS, with the search for lower states, in our DFT code (174 atoms): 42 s on one H200.", "HSE06 relaxation and single point, in our DFT code (174 atoms): 20 s on one H200.", "single points in r²SCAN, HSE06, DD-PBE0, HISS, with the search for lower states, in our DFT code (174 atoms): 122 s on one H200.", "single points in HSE06, with the search for lower states, in our DFT code (174 atoms): 36 s on one H200."]}